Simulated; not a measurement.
{"formula": "ZnS", "space_group": "P6_3mc", "property": "point defect", "of": {"defect": "Zn vacancy", "site": ["Zn", "2b", "1/3", "2/3", 0.1001]}, "method": {"name": "HSE06 supercell at one k-point, with the atoms held where r²SCAN left them after a search in PBEsol, and corrected for its size", "program": "VASP 6.6.1, with our DFT code for the band gap and the permittivities, and pydefect 0.10.1 for the correction", "known_error": "This sort of defect wasn't checked systematically, but donors' levels deeper than 0.1 eV were 0.3 eV from measured ones on average, and anion vacancies' 0.5 eV; it binds localised holes less deeply than our study in r²SCAN, by up to 2 eV in the widest gaps."}, "notes": ["VASP then ran HSE06 on six of the defect's structures and on the perfect cell, with the atoms held. Those are the states that were stable in r²SCAN or might become so, and the hybrid hasn't tested any other charge. The valence-band top is the perfect cell's highest level, moved by r²SCAN's step from its k-point to the true top, and the gap of 3.4 eV is HSE06's by our DFT code.", "At a charge of 0 or above, the vacancy's holes can bond the anions around it in many ways. So further starting structures brought those anions together, or moved one towards the empty site. The most promising new structures, if any, were also relaxed in r²SCAN, and count where it finds them clearly lower. A still lower one isn't ruled out.", "Only the nearest neighbours are listed, so longer bonds may be left out.", "The remaining notes are on the crystal's structure and ground state.", "The gap in r²SCAN is typically 20 to 30% too narrow, by our tests."], "caution": "Some of these results are doubtful; see the notes after them.", "structure": {"cell": {"a": 3.811, "c": 31.137}, "sites": [["Zn", "2a", 0, 0, 0], ["Zn", "2a", 0, 0, 0.2002], ["Zn", "2b", "1/3", "2/3", 0.1001], ["Zn", "2b", "1/3", "2/3", 0.4001], ["Zn", "2b", "1/3", "2/3", 0.8001], ["S", "2a", 0, 0, 0.0749], ["S", "2a", 0, 0, 0.2751], ["S", "2b", "1/3", "2/3", 0.1752], ["S", "2b", "1/3", "2/3", 0.475], ["S", "2b", "1/3", "2/3", 0.8751]], "relaxed_in": "r²SCAN", "starting_structure": "a measured one from the Crystallography Open Database"}, "values": {"host_band_gap_eV": 3.38, "stable_charges": [2, 0, -1, -2], "transition_levels": [{"charges": "+2/0", "above_valence_band_eV": 0.74, "below_conduction_band_eV": 2.65}, {"charges": "0/-1", "above_valence_band_eV": 0.86, "below_conduction_band_eV": 2.52}, {"charges": "-1/-2", "above_valence_band_eV": 1.04, "below_conduction_band_eV": 2.34}]}, "ground_state": {"method": "r²SCAN", "program": "our DFT code", "energy_above_hull_meV_per_atom": 0, "magnetic_order": "none"}, "notes_on_the_results": {"notes": ["Charges from +2 to −2 were calculated, in a supercell of 180 atoms whose images lie 11.4 Å apart. There, at one mean-value k-point, away from Γ, VASP relaxed 28 defect structures with PBEsol, and then, with r²SCAN, the best at each charge that the defect held. A relaxation stops, often at its first step in the second functional, once it is predicted to gain under 4 meV more in the first or 8 meV in the second, and that gain is counted. One that runs out of steps may have up to 50 meV left. The size correction (after Kumagai and Oba) uses a static permittivity of 8.5 to 8.6 by axis. Of three sites it is on the one that is lowest at a charge of −2, by 0.00 and 0.02 eV in PBEsol. Its other charges were started only there, and on another site its levels may differ. Of the five sites that Zn has, only three were calculated.", "As the Fermi level rises through the gap, the defect's charge goes from +2 to 0, then −1, then −2. (+2/0) lies 0.74 eV above the valence-band top and 2.65 eV below the conduction-band bottom. It takes more than one electron at once (negative U), and there the charge +1 lies 0.42 eV higher. (0/−1) lies 0.86 eV above the valence-band top and 2.52 eV below the conduction-band bottom. (−1/−2) lies 1.04 eV above the valence-band top and 2.34 eV below the conduction-band bottom.", "Counting from the valence-band top, the study from r²SCAN's energies, in the same gap, has (+2/−1) unsettled at 0.57 eV; (−1/−2) at 1.33 eV. That study's energy at a charge of −1 isn't plain r²SCAN's, whose self-interaction tends to spread a carrier. The trapped hole's energy is taken from its orbital, as calculated in the same structure without that carrier.", "At a charge of −2, its 4 nearest S (at first 2.34 Å away) move about 0.1 Å inwards. At a charge of −1, with one unpaired electron and 57% of the atoms' spin on one S, its 4 nearest S (at first 2.34 Å away) move by up to 0.2 Å outwards and 0.1 Å inwards. At a charge of 0, its 4 nearest S (at first 2.34 Å away) move by up to 0.5 Å inwards, and two S have formed a bond of 2.11 Å. At a charge of +2, one S atom nearby moves 2.1 Å, into the empty site, and then has 2 S at 2.09 Å.", "With self-interaction taken out, the study in r²SCAN traps a hole 1.33 eV from the valence-band top, at a charge of −1. Methods can differ by half an eV or more on such a carrier, even on one structure.", "The charge −1 is stable by only 0.09 eV, which is within this method's error, so it may not be stable at all. HSE06 often makes so wide a gap too narrow, by a few tenths of an eV or, in the widest, by over 2 eV, so levels may lie further from one edge or both than is given, and one just inside the true gap may be missed.", "Another form of this crystal is 1 meV per atom lower, so this one may be unstable to a distortion that this supercell can't hold."]}, "run_times": {"this_property": ["Our DFT code, r²SCAN single point (20 atoms, 36 k-points): 9 s on 4 vCPUs (AMD EPYC).", "Our DFT code, HSE06 single point (20 atoms, 36 k-points): 36 s on 16 vCPUs (AMD EPYC).", "Our DFT code, r²SCAN single point with band energies (20 atoms, 64 k-points, bands at 4 k-points): 15 s on 4 vCPUs (AMD EPYC).", "Our DFT code, r²SCAN DFPT Γ-point phonons, permittivity and Born charges with their ground state (20 atoms, 49 k-points, further k-points of its own for the field's response): 92 s on 16 vCPUs (AMD EPYC).", "pydefect, finite-size charge corrections, 36 runs: 2 to 8 s each on 4 vCPUs, summing to 2.3 min.", "Its runs, timed or not, include those on the perfect crystal, and the semilocal search for the defect's structures."]}}